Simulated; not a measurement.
{"formula": "Y2(CN2)NI", "space_group": "Cmmm", "property": "refractive index and optical absorption", "method": {"name": "r²SCAN by independent particles, moved to HSE06's gap, without excitons, local fields, phonons or spin–orbit coupling", "program": "dft", "known_error": "In our tests on 54 crystals with direct gaps over 1.2 eV, it missed the refractive index measured below the gap by 3% on average, while Abbe numbers were about a quarter too high, and absorption near the edge was often only half the measured."}, "notes": ["Local fields, which are strong in a molecule or a molecular ion, would lower the index most along its bonds, and can halve the birefringence. If p, d or f levels of I form a band edge, spin–orbit coupling mixes them, which can brighten a weak or forbidden transition, though not one that parity forbids, and can shrink the spread between polarisations.", "The onsets share the error of HSE06's gap. In our tests on 150 semiconductors to which it gave 1 to 4 eV, HSE06 missed the measured gap by 0.3 eV on average, and was up to about 1 eV too narrow in ionic ones.", "Coordinates of k are in the reciprocal axes of the conventional cell.", "The remaining notes are on the crystal's structure and ground state.", "The gap in r²SCAN is typically 20 to 30% too narrow, by our tests."], "structure": {"cell": {"a": 9.369, "b": 13.372, "c": 3.804}, "sites": [["Y", "4g", 0.2278, 0, 0], ["Y", "4j", 0, 0.3702, 0.5], ["C", "4e", 0.25, 0.25, 0], ["N", "4h", 0.3487, 0, 0.5], ["N", "8p", 0.1708, 0.3234, 0], ["I", "4j", 0, 0.1307, 0.5]], "relaxed_in": "r²SCAN", "starting_structure": "a guess, made by putting other elements into a structure that a learned potential had relaxed, and scaling its cell"}, "values": {"refractive_index_at_long_wavelengths": 2.28, "electronic_permittivity": 5.2, "refractive_index_at_589_nm": 2.37, "refractive_index_at_589_nm_by_polarisation": {"along a": 2.32, "along b": 2.47, "along c": 2.31}, "birefringence_at_long_wavelengths": 0.153, "birefringence_at_589_nm": 0.167, "abbe_number": 20, "onset_of_direct_absorption_at_1_per_μm_eV": 3.43, "onset_above_band_gap_eV": 0.67, "onset_of_direct_absorption_at_10_per_μm_eV": 4.65, "direct_absorption_at_589_nm_per_μm": 0, "efficiency_of_an_ideal_solar_cell_0.5_μm_thick_by_direct_absorption_percent": 1.2}, "ground_state": {"method": "r²SCAN", "program": "dft", "energy_above_hull_meV_per_atom": 5, "magnetic_order": "none"}, "notes_on_the_results": {"notes": ["Every transition is moved up by 0.66 eV, which makes the least direct gap 3.38 eV, as in HSE06. The band gap in HSE06 is 2.76 eV, and without phonons nothing is absorbed between the two.", "The transition across r²SCAN's least direct gap, at a point near k = (0, 0, 0.38), is weak: its Kane energy 2|p|²/m is 0.04 eV, as a mean over polarisations (0.12 along a, 0.00 along b and 0.00 along c). The first transition at that point whose mean Kane energy is 1 eV or more lies 1.48 eV higher.", "Some polarisation reaches 1 per μm at 3.41 eV, and at 3.86 eV all of them do, a spread of 0.45 eV. By axis, it is first reached at 3.86 eV along a, 3.41 eV along b and 3.49 eV along c.", "Up to 10 eV, the mean ε₂, smoothed by 0.1 eV, has a peak of 8.4 at 7.6 eV.", "Sunlight (AM1.5G) offers 3.4 mA/cm² above the band gap of 2.76 eV, of which a film 500 nm thick on a mirror, with no reflection at its front, absorbs 0.5 by direct transitions. With only the radiative loss of a perfect absorber with that gap, a film's efficiency would be 1.2%. With so indirect a gap a real film also absorbs with a phonon's help, as silicon does, and could be far more efficient."]}, "run_times": {"this_property": ["HSE06 single point with band energies (14 atoms, 54 k-points, bands at 7 k-points): 25 s on 16 vCPUs (Intel Xeon).", "r²SCAN single point with independent-particle optics (14 atoms, 72 k-points, 36-point k-mesh for the optics, 127 bands, k·p interpolation between the k-points): 1.9 min on 4 vCPUs (Intel Xeon).", "r²SCAN single point with independent-particle optics (14 atoms, 72 k-points, 1 k-point for the optics, 45 empty bands): 25 s on 4 vCPUs (Intel Xeon).", "Together these used 16 vCPU-minutes."]}}